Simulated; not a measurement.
{"formula": "CoRh2", "space_group": "P-3m1", "property": "plasma frequency and Fermi velocity", "method": {"name": "r²SCAN", "program": "The DFT code and BoltzTraP2 26.3.1", "known_error": "In our tests on 28 metals, its plasma frequencies missed the measured ones by 13% in the median and were mostly too high, most of all in the magnets Fe and FeSn, at 1.7 and 2.6 times the measured."}, "notes": ["BoltzTraP2 interpolated the bands from 2740 irreducible k-points. The sums over the Fermi surface are at 300 K, without spin–orbit coupling. The plasma frequency is Drude's, unscreened. All electrons are taken to have one mean free path λ, which isn't calculated. Correlations that make electrons heavier are left out.", "These are the figures of the magnetic order that is given, and can change much with that order.", "The remaining notes are on the crystal's structure and ground state.", "r²SCAN puts the magnetic metals Cr, Fe and Co too low in energy beside many of their compounds, so one that has been made can seem unstable, most of all where that element is among its competing phases.", "r²SCAN can give a metal moments that are too large, or that the real one lacks, and can choose the wrong order."], "caution": "The crystal's structure or ground state is in some doubt; see the notes after the results.", "structure": {"cell": {"a": 2.652, "c": 12.775}, "sites": [["Co", "2d", "1/3", "2/3", 0.0759], ["Rh", "2c", 0, 0, 0.2388], ["Rh", "2d", "1/3", "2/3", 0.586]], "relaxed_in": "r²SCAN", "starting_structure": "a calculated one from the Alexandria database"}, "values": {"plasma_frequency_eV": 5.96, "rms_fermi_velocity_1e5_m_per_s": 4.1, "resistivity_times_mean_free_path_1e-16_ohm_m2": 6.53, "lowest_plasma_frequency_eV": 3.12, "highest_plasma_frequency_eV": 6.95, "resistivity_times_mean_free_path_along_best_axis_1e-16_ohm_m2": 4.94, "resistivity_times_mean_free_path_along_worst_axis_1e-16_ohm_m2": 18.4}, "ground_state": {"method": "r²SCAN", "program": "dft", "energy_above_hull_meV_per_atom": 67, "magnetic_order": "antiferromagnetic", "kind_of_order_is_decided_in_this_method": false}, "notes_on_the_results": {"notes": ["The plasma frequency is 6.95 eV in the ab plane and 3.12 along c, with a root mean square of 5.96. On their own k-mesh, these sums have 1.05 states per eV and atom at the Fermi level.", "The resistivity times λ is 4.94 × 10⁻¹⁶ Ω m² in the ab plane and 18.4 along c, with a harmonic mean of 6.53.", "The remaining notes are on the crystal's structure and ground state.", "The magnetic order is undecided, since the lowest states are too close to rank with confidence."]}, "run_times": {"this_property": ["r²SCAN single point with band energies, 20 runs (12 atoms, 722 k-points, spin-polarised): from 18 s (bands at 181 k-points) to 1.7 min (bands at 315 k-points) on 16 vCPUs, summing to 16 min.", "BoltzTraP2, band interpolation and Boltzmann transport, 5 runs (12 atoms): from 23 s (50 bands, 362 irreducible k-points) to 90 s (50 bands, 2,740 irreducible k-points) on 4 vCPUs (AMD EPYC), summing to 3.3 min.", "Together these used 4.6 vCPU-hours."]}}